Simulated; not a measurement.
{"formula": "KNaLaNbO5", "space_group": "P4/nmm", "property": "point defect", "of": {"defect": "Na vacancy"}, "method": {"name": "r²SCAN supercell at one k-point, searched from several starting structures in PBEsol, corrected for its size, and set against HSE06's band edges", "program": "VASP 6.6.1, with our DFT code for the band edges and the permittivity, and pydefect 0.10.1 for the correction", "known_error": "This sort of defect wasn't checked systematically, but donors' levels deeper than 0.1 eV were 0.4 eV from measured ones on average, and anion vacancies' 0.6 eV, and localised holes were up to 0.8 eV too deep; formation energies were 0.5 eV off for Schottky and Frenkel pairs, nearly all in halides, and a like calculation of neutral oxygen vacancies was 0.8 eV off."}, "notes": ["Charges from +3 to −1 were calculated, in a supercell of 72 atoms whose images lie 11.6 Å apart. There, at one mean-value k-point, away from Γ, VASP relaxed 17 defect structures with PBEsol, and then, with r²SCAN, the best at each charge that the defect held. A relaxation stops, often at its first step in the second functional, once it is predicted to gain under 4 meV more in the first or 8 meV in the second, and that gain is counted. One that runs out of steps may have up to 50 meV left. The size correction (after Kumagai and Oba) uses a static permittivity of 13.7 to 13.9 by axis.", "The remaining notes are on the crystal's structure and ground state.", "In a wide-gap oxide of Ti, V, Nb, Ta, Mo or W, the gap in r²SCAN is typically 0 to 15% below the measured edge of absorption, by our tests."], "caution": "Some of these results are doubtful; see the notes after them.", "structure": {"origin_choice": 2, "cell": {"a": 5.796, "c": 8.271}, "sites": [["K", "2a", 0.75, 0.25, 0], ["Na", "2c", 0.25, 0.25, 0.2413], ["La", "2b", 0.75, 0.25, 0.5], ["Nb", "2c", 0.25, 0.25, 0.747], ["O", "2c", 0.25, 0.25, 0.9686], ["O", "8j", 0.0216, 0.0216, 0.6762]], "relaxed_in": "r²SCAN", "starting_structure": "a measured one from the Crystallography Open Database"}, "values": {"host_band_gap_eV": 5.07, "stable_charges": null, "transition_levels": [{"charges": "+3/+2", "above_valence_band_eV": 0.67, "below_conduction_band_eV": 4.4}, {"charges": "+2/+1", "above_valence_band_eV": null, "below_conduction_band_eV": null}, {"charges": "+1/0", "above_valence_band_eV": null, "below_conduction_band_eV": null}, {"charges": "0/-1", "above_valence_band_eV": 1.3, "below_conduction_band_eV": 3.77, "kind": "hole localised at the defect"}], "formation_energy_with_fermi_level_at_valence_band_top_eV": {"+3": null, "+2": 0.15, "+1": null, "0": 1.82, "-1": 3.11}, "formation_energy_with_fermi_level_in_mid_gap_eV": 0.58, "growth_for_these_energies": {"favours_the_defect": "most", "chemical_potentials_from_elements_at_0_K_eV": {"Na": -2.41}, "in_equilibrium_with": ["O₂ gas at 1000 K and 1 bar", "solid KLa₂NbO₆ from the Materials Project", "solid KNbO₃ from the Materials Project"]}, "opposite_growth": {"chemical_potentials_from_elements_at_0_K_eV": {"Na": 0.0}, "in_equilibrium_with": ["elemental Na"], "adds_to_formation_energy_eV": 2.41}, "unpaired_electrons": {"+3": 2, "+2": 1, "+1": 0, "0": 1, "-1": 0}, "capture_of_a_carrier": {"charge_before": 0, "captures": "electron", "zero_phonon_line_eV": 3.77, "relaxation_energy_eV": 1.67, "mean_phonon_energy_meV": 50, "huang_rhys_factor": 33.6, "classical_barrier_to_nonradiative_capture_eV": 0.66, "emission_peak_if_radiative_eV": 2.1, "emission_width_at_300_K_eV": 0.79}}, "ground_state": {"method": "r²SCAN", "program": "our DFT code", "energy_above_hull_meV_per_atom": 0, "magnetic_order": "none"}, "notes_on_the_results": {"notes": ["Aligned by the mean electrostatic potential, HSE06's valence-band top lies 0.71 eV below r²SCAN's, and its conduction-band bottom 0.31 eV above r²SCAN's, whose gap is 4.05 eV with the supercell's settings. Unless it is said below, a deep level stays put while those edges move, so its depth changes by that edge's shift.", "The charges' crossing (+2/−1) lies 0.99 eV above the valence-band top. At the level (0/−1) the hole is localised on a pair of O that were 2.65 Å apart. Its energy is taken from the orbital that it empties, in the distorted cell with that orbital filled, since r²SCAN would spread it out, and moves with the valence-band top from r²SCAN to HSE06.", "At a charge of −1, its 5 nearest O (at first 2.25 to 2.33 Å away) move about 0.05 Å outwards. At a charge of +2, with one unpaired electron and 92% of the atoms' spin on two O, one O atom nearby moves 1.8 Å, and then has 1 O at 1.36 Å. At a charge of +3, with two unpaired electrons and 91% of the atoms' spin on two O, one O atom nearby moves 1.2 Å towards the site, and then has 1 O at 1.23 Å, while one other O atom moves 1.2 Å towards the site. At a charge of 0 the defect has the localised hole. It is shared by two O, which close from 2.65 to 2.28 Å and hold 45% and 42% of its orbital.", "At a charge of 0 the defect can capture an electron from the conduction-band bottom, which frees 3.77 eV. The atoms then move, by 4.0 amu^½ Å in mass-weighted distance, and give 1.67 eV to phonons, so the emission peaks at 2.10 eV. Of that relaxation, 0.40 eV is the correction for the cell's size, mostly for the ions' polarisation beyond it. The motion and its forces are only those within the cell. By the forces that set off that motion, the phonons' mean energy is 50 meV, and so the Huang–Rhys factor is 34. That makes the band 0.68 eV wide at half its height in the cold, and 0.79 eV at 300 K. The two states' parabolas cross 0.66 eV up, which is the classical barrier to capture without light. Any error in HSE06's gap passes into these energies. Stiff modes rule the phonons' mean energy, so the Huang–Rhys factor is a lower bound. The electron is taken from its band's edge, though by this method it first traps itself in this crystal, by 0.66 eV, which would lower the zero-phonon line by as much. In our tests in GaN, this method's emission peaks were 0.15 to 0.9 eV too low.", "Much of the conduction-band bottom lies on La, whose 4f levels r²SCAN misplaces, so the defect's levels are less sure than usual.", "Where this defect's charge is +3, +2 or +1, an atom has left its site, or a carrier lies some way off, so the defect has no clear centre. The size correction's point charge is then put at whichever of several places, among the defect's parts, makes the correction largest. One point charge describes so extended a defect only roughly, so those energies and their levels are less sure.", "The closed shell at a charge of +1 came out unstable beside a stable open one, from whose structure it wasn't started. So a lower form or spin of it may have been missed, and its energy and levels aren't settled. By this method a hole also traps itself in the perfect crystal, by 0.96 eV, so no more than the rest of its depth binds it to the defect.", "These numbers aren't settled, and are only for information. The charges that came out stable are +3, +2, 0 and −1. With the Fermi level at the valence-band top, the formation energy came out at 1.46 eV at a charge of +1. Counted from the valence-band top, the runs put the level (+2/0) at 0.84 eV.", "O₂ is taken as no richer than at 1000 K and 1 bar, and all else is at 0 K. With the Fermi level near enough to the valence-band top, or less than 1.95 eV below the conduction-band bottom, its energy may be below zero, and if so it would form until it had pushed the Fermi level back.", "The level (+3/+2) lies inside r²SCAN's own valence band, and would leave the gap if it moved with that edge to HSE06's. By this method, the last hole at a charge of +3 is bound hardly more deeply, if at all, than one that traps itself in the perfect crystal, which gains 0.96 eV with its self-interaction avoided. So it may belong or pass to the host, and that charge may not be stable. Its structure at a charge of +1 isn't described here, and may differ by bonds that are broken or made. Each charge's spin was chosen at a k-point that splits degenerate levels, and in PBEsol unless another came close there, so a higher one may be the true one. Only the nearest neighbours are listed, so longer bonds may be left out. In such a compound of Nb, HSE06's gap may be too wide as well as too narrow, and the levels' depths err with it. The edges' error also passes into the formation energies of charged states, and of those with a shallow or localised carrier.", "At one or more charges, the potentials at the distant atoms, on which the correction for the supercell's size is aligned, disagree among themselves. So that correction is unusually uncertain there, and the values that it's likeliest to spoil aren't given."]}, "run_times": {"this_property": ["Our DFT code, r²SCAN single point (18 atoms, 36 k-points): 7 s on 4 vCPUs (Intel Xeon 6975P-C).", "Our DFT code, HSE06 single point (18 atoms, 32 k-points): 42 s on 16 vCPUs (AMD EPYC).", "Our DFT code, r²SCAN single point with band energies (18 atoms, 64 k-points, bands at 4 k-points): 12 s on 4 vCPUs (AMD EPYC).", "Our DFT code, r²SCAN DFPT Γ-point phonons, permittivity and Born charges with their ground state (18 atoms, 36 k-points, further k-points of its own for the field's response): 37 s on 16 vCPUs (AMD EPYC).", "pydefect, finite-size charge corrections, 24 runs: 2 to 4 s each on 4 vCPUs, summing to 54 s.", "Its runs, timed or not, include those on the perfect crystal, and any on an element, but not those behind its hull of competing phases."]}}